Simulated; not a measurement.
{"formula": "Y10Si6B", "space_group": "P-31m", "property": "relaxed structure and formation energy", "method": {"name": "r²SCAN", "program": "dft", "known_error": "On alloys and other crystals with few anions or none in our tests, it missed measured formation enthalpies by 0.05 eV per atom and volumes by 1.5% on average. Its competing phases and elements may have used any of our builds. Put on one zero, their energies agreed within 0.13 meV per atom in nine of ten, but about one magnetic run in fifty ended in another state."}, "notes": ["A learned potential took the relaxation's first steps, and DFT finished it. No distortion of lower symmetry was looked for, except any that an order of spins or orbitals brings, so the crystal may be unstable against one.", "The hull is built from a list of measured and predicted phases of these elements, in the same method. Most of those were relaxed by a learned potential and then loosely by DFT, which in a few left the potential's cell as it was.", "In our tests the cohesive energies of 22 transition metals missed by 0.4 eV per atom on average, and a compound carries its elements' errors in proportion.", "The states at the Fermi level are averaged over about 0.1 eV.", "A label such as Y1 counts that element's sites, in the structure's order.", "Our list of phases has no other structure of this formula, so none was compared.", "The relaxed crystal is itself among the listed phases, one from the Materials Project."], "caution": "Some of these results are doubtful; see the notes after them.", "values": {"formation_energy_eV_per_atom": -0.719, "energy_above_hull_meV_per_atom": 65, "cohesive_energy_eV_per_atom": 5.15, "band_gap_eV": 0.0, "states_at_fermi_level_per_eV_per_atom": 0.44, "unenhanced_sommerfeld_coefficient_mJ_per_K2_per_mol_of_atoms": 1.04, "density_g_per_cm3": 4.38, "volume_Å3_per_atom": 23.81, "magnetic_order": "ferromagnetic", "kind_of_order_is_decided_in_this_method": false, "net_moment_μB_per_formula_unit": 0.52, "dimensions_of_bonding": 3, "is_polar": false, "nearest_neighbours_Å": {"Y–B": 2.55, "Y–Si": 2.94}, "neighbours": {"Y1": "6 Si at 3.06 Å and 8 Y (2 at 3.22 and 6 at 3.61 Å)", "Y2": "6 Si at 3.08 Å and 8 Y (2 at 3.22 and 6 at 3.72 Å)", "Y3": "1 B at 2.55 Å, 5 Si at 2.94 to 3.60 Å and 8 Y at 3.59 to 3.72 Å", "Si": "9 Y at 2.94 to 3.60 Å", "B": "6 Y at 2.55 Å [BY₆ octahedron]"}, "shortest_distances_of_other_pairs_Å": {"Si–Si": 3.65}, "lowest_mixture_of_other_formulas": [{"formula": "Y5Si3", "space_group": "P6_3/mcm", "share_of_atoms": 0.853, "formation_energy_eV_per_atom": -0.784, "structure_is_from": "the Materials Project"}, {"formula": "Y5Si2B8", "space_group": "P4/mbm", "share_of_atoms": 0.11, "formation_energy_eV_per_atom": -0.746, "structure_is_from": "the Materials Project"}, {"formula": "YSi", "space_group": "Cmcm", "share_of_atoms": 0.037, "formation_energy_eV_per_atom": -0.9, "structure_is_from": "the Materials Project"}], "energy_above_that_mixture_meV_per_atom": 65}, "structure": {"cell": {"a": 8.513, "c": 6.448}, "sites": [["Y", "2c", "1/3", "2/3", 0], ["Y", "2d", "1/3", "2/3", 0.5], ["Y", "6k", 0.2433, 0, 0.2314], ["Si", "6k", 0.3957, 0, 0.7527], ["B", "1a", 0, 0, 0]], "relaxed_in": "r²SCAN", "before_relaxation": {"source": "a calculated one from the Materials Project", "space_group": "P-31m", "cell": {"a": 8.529, "c": 6.429}, "sites": [["Y", "2c", "1/3", "2/3", 0], ["Y", "2d", "1/3", "2/3", 0.5], ["Y", "6k", 0.2432, 0, 0.2341], ["Si", "6k", 0.3968, 0, 0.7511], ["B", "1a", 0, 0, 0]]}}, "notes_on_the_results": {"notes": ["The formation energy is relative to hcp Y (ferromagnetic in r²SCAN, unlike the real metal; the moments lower that metal by about 40 meV per Y atom), diamond Si and α-rhombohedral B.", "The magnetic order is undecided, since no order with opposed spins was tried. DFT often gives a metal weak moments that the real one lacks, so this one's may not be real."]}, "run_times": {"relaxation_and_ground_state": ["The learned potential PET-MAD, first guess at the structure, which DFT may not use (17 atoms): 12 s on 4 vCPUs (AMD EPYC).", "r²SCAN single point, 2 runs (17 atoms): 12 s (96 k-points, light settings) and 27 s (36 k-points, spin-polarised) on 4 vCPUs (AMD EPYC).", "r²SCAN single point, 4 runs (17 atoms): from 10 s (96 k-points, spin-polarised, light settings) to 46 s (288 k-points, spin-polarised) on 16 vCPUs (AMD EPYC), summing to 86 s.", "r²SCAN relaxation, 2 runs (17 atoms, 96 k-points): 10 s (4 steps) and 41 s (spin-polarised, 6 steps) on 16 vCPUs (AMD EPYC).", "r²SCAN single point with band energies (17 atoms, 288 k-points, bands at 80 k-points, spin-polarised): 45 s on 16 vCPUs (AMD EPYC).", "Together these used 52 vCPU-minutes."]}}